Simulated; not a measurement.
{"material": "amorphous SiO₂/largely crystalline HfO₂ with an oxide layer of 50% Mg and 50% Y", "family": "dipole layers between amorphous silica and largely crystalline hafnia", "design": {"dopant": "Mg", "codopant": "Y", "share": 50}, "added_cations_1e14_per_cm2": {"Mg": 3.63, "Y": 3.63}, "method": "Learned potentials made this structure. NEP89 quenched the two films, and PET-MAD relaxed them, and then, with every mass set to 25 u, melted the middle of the stack at 5000 K, held it at 3200 K for 4.5 ps, cooled it to 1400 K in 9 ps and then to 100 K, and relaxed it. r²SCAN at 500 eV (PAW, Γ point, dipole correction) then relaxed it for up to 12 steps, towards 0.12 eV/Å. Atoms tagged 0 stayed where the potentials put them, and those tagged 2 moved as one body. The undoped stacks' and crystalline oxides' values were calculated beforehand in the DFT code, with the same PAW files. A threshold shift is the vacuum step of a blank, which is the same stack with a layer of HfO₂, less this stack's.", "check_against_measurements": "This method missed its check: for six elements, differences between mean shifts were 0.32 V off, where 0.25 was allowed and predicting no change gives 0.44. That supports a large change's direction, and not its size. The other quantities are unchecked. Measured with Y alone, in other stacks: −0.14 V for 0.1 nm of its oxide, and −0.22 V for 0.7 nm (Zheng et al., IEEE Transactions on Electron Devices, 2022).", "limits": "There is no silicon channel, gate metal or fixed charge, and the layer was put at the interface by hand. The potentials have no explicit long-range electrostatics. PET-MAD's energies favour large dipoles more than r²SCAN's do, so it probably exaggerates differences between layers. The slab's free faces can set its gap. The melt's height is fixed by an assumed volume for each oxide, which the added thickness mostly repeats.", "note": "This is one small glass. Its step scatters from glass to glass by 0.6 to 1.2 V, depending on the layer, so only the mean of many is a prediction. A state's shares are as the DFT code divides it among the atoms, and another division would give other shares.", "zero_of_the_shifts": "The blank only adds HfO₂ to HfO₂, which should shift nothing, yet its vacuum step lies 0.26 ± 0.05 V from that of the stack with no layer, for an unknown cause. So the zero of these shifts is unsure by about that much, and those from the blank were mostly more negative than the measured ones.", "threshold_shift_of_all_cells_V": {"mean": -0.422, "standard_error": 0.072, "cells": 128, "mean_from_the_stack_with_no_layer": -0.158}, "r2SCAN": {"vacuum_step_hafnia_less_silica_eV": -1.085, "slab_gap_eV": 4.486, "highest_filled_state_shares": {"Si": 0.0, "O": 0.95, "Hf": 0.05, "Y": 0.0, "Mg": 0.0}, "lowest_empty_state_shares": {"Si": 0.0, "O": 0.4, "Hf": 0.59, "Y": 0.01, "Mg": 0.0}, "threshold_shift_V": -0.319, "largest_force_left_eV_per_angstrom": 0.117, "dopants": {"Mg": {"effective_coordination_number": 4.35, "oxygen_bond_angstrom": 2.032, "share_of_its_oxygens_on_Si": 0.47, "share_of_its_oxygens_on_Hf": 0.47}, "Y": {"effective_coordination_number": 5.62, "oxygen_bond_angstrom": 2.296, "share_of_its_oxygens_on_Si": 0.43, "share_of_its_oxygens_on_Hf": 0.62}}, "Si_O_Si_bridges": 43, "oxygens_on_one_Si": 10, "O_O_bonds": 0}, "structure_from_the_learned_potentials": {"cell_angstrom": [10.5, 10.5, 29.0], "elements": "Si O Si O O Si Si O Si O O O O Si O Si O O O O Si O Si O O Si Si Si O O O O Si O O Si O O O Si O O O Si O Si O O O O O O O Si Si O O O O O O O Si Si Si O Si O O Si O O O Hf O O O Hf Hf O Hf O O O O O O O O O O Hf O O O Hf O O O Hf O O O O O Hf O O O Hf O Hf O Hf Hf O Hf O O O O O Hf Hf O Hf Hf O O O Hf O Hf Hf O O Hf O O O Hf O Hf Hf O O Y Mg Mg O Y O Mg O Y O O O O Mg Y O", "tags": "000011000110111111111010000111101010110101001101010011001110000000001100122111212212122122211111112122112221221221221211122211112212211221222111111111111111111111", "positions_angstrom": [[4.75, 7.036, 8.824], [2.42, 5.132, 6.078], [0.911, 1.338, 6.342], [9.968, 1.146, 5.574], [8.416, 0.643, 12.134], [7.195, 5.549, 9.468], [4.015, 5.354, 6.455], [6.361, 6.863, 9.034], [9.177, 10.267, 6.006], [10.103, 7.536, 9.836], [5.687, 0.669, 12.018], [8.077, 5.046, 8.176], [3.202, 1.74, 11.78], [4.279, 0.625, 11.217], [6.19, 4.586, 10.321], [9.828, 6.156, 10.666], [2.522, 4.169, 10.694], [10.138, 6.334, 12.204], [4.526, 0.835, 9.633], [1.934, 8.861, 9.768], [1.599, 4.8, 9.513], [4.184, 5.686, 8.064], [2.955, 8.35, 10.96], [8.884, 2.545, 8.288], [4.571, 6.675, 5.667], [6.017, 2.934, 6.43], [1.333, 4.062, 6.671], [7.09, 1.352, 11.539], [2.211, 7.606, 12.133], [10.147, 4.062, 14.126], [7.234, 7.762, 15.831], [9.097, 10.41, 7.646], [0.586, 2.91, 13.573], [2.568, 8.235, 5.686], [3.543, 9.753, 11.626], [8.727, 3.839, 7.315], [0.462, 10.224, 12.337], [7.068, 1.208, 9.909], [7.56, 3.459, 6.226], [8.819, 7.801, 15.475], [10.188, 4.301, 6.678], [7.08, 2.877, 12.04], [1.618, 2.688, 5.836], [0.97, 7.788, 9.039], [1.824, 6.37, 9.134], [9.988, 0.824, 11.682], [4.386, 8.223, 7.763], [0.039, 2.301, 12.154], [6.209, 0.022, 7.682], [9.919, 0.773, 10.068], [0.701, 8.116, 7.504], [10.209, 9.089, 5.486], [0.051, 4.834, 10.02], [3.138, 3.397, 11.964], [6.171, 10.5, 6.052], [0.667, 1.459, 7.942], [8.247, 5.938, 10.61], [6.829, 5.271, 13.002], [4.155, 7.483, 10.262], [5.818, 1.536, 5.591], [7.659, 10.104, 5.476], [1.819, 3.884, 8.193], [4.148, 8.184, 6.14], [5.887, 1.155, 8.792], [1.2, 8.951, 6.2], [4.926, 4.071, 6.038], [9.696, 1.158, 8.532], [5.078, 9.391, 5.551], [2.177, 3.492, 13.307], [6.189, 4.257, 11.953], [1.77, 10.483, 6.212], [5.759, 2.565, 8.001], [1.421, 6.169, 17.83], [4.278, 2.478, 23.099], [0.278, 9.481, 21.511], [6.669, 4.256, 19.794], [4.1, 4.241, 19.655], [5.163, 9.587, 19.375], [6.944, 7.728, 21.997], [9.155, 9.805, 17.691], [4.281, 5.976, 23.098], [3.135, 0.728, 23.521], [6.629, 9.597, 17.97], [5.577, 7.726, 23.469], [1.762, 4.024, 16.32], [0.28, 5.98, 21.511], [5.529, 9.48, 21.513], [0.982, 1.531, 17.615], [0.326, 4.228, 23.466], [8.054, 2.478, 21.708], [8.057, 5.978, 21.706], [2.654, 4.418, 18.128], [6.664, 7.71, 19.836], [9.352, 7.779, 19.463], [6.648, 6.072, 17.829], [5.327, 5.992, 19.421], [4.598, 4.184, 15.401], [1.426, 0.636, 19.903], [8.385, 4.228, 23.519], [0.15, 6.199, 19.432], [5.526, 2.479, 21.512], [3.137, 7.729, 23.52], [9.435, 7.269, 16.911], [9.374, 0.667, 19.794], [0.275, 2.477, 21.508], [9.53, 2.477, 23.096], [3.134, 4.228, 23.524], [1.781, 9.404, 14.732], [5.576, 4.227, 23.468], [9.533, 9.477, 23.099], [6.483, 2.349, 17.862], [9.53, 5.977, 23.096], [0.328, 0.729, 23.468], [7.706, 4.08, 17.874], [1.693, 4.228, 21.995], [2.807, 9.479, 21.709], [3.257, 2.831, 15.56], [5.529, 5.977, 21.511], [4.155, 7.77, 19.402], [9.409, 5.008, 18.45], [1.258, 4.132, 19.66], [8.387, 0.73, 23.523], [4.28, 9.478, 23.098], [6.943, 0.728, 21.998], [9.024, 2.479, 18.054], [0.103, 9.465, 19.349], [7.8, 7.913, 18.063], [6.637, 0.756, 19.933], [2.804, 2.479, 21.71], [2.808, 5.977, 21.709], [5.163, 2.51, 19.407], [5.577, 0.73, 23.47], [1.693, 0.727, 21.994], [2.901, 7.806, 17.786], [3.59, 2.585, 17.633], [8.055, 9.478, 21.715], [1.695, 7.728, 21.995], [4.148, 0.82, 19.655], [8.386, 7.725, 23.523], [0.328, 7.729, 23.467], [6.943, 4.228, 21.995], [8.094, 4.564, 16.055], [7.888, 0.784, 18.391], [0.156, 2.199, 19.293], [3.835, 9.705, 17.676], [1.314, 9.227, 17.698], [0.483, 8.179, 13.277], [2.152, 0.415, 13.465], [8.771, 5.298, 13.322], [3.602, 0.976, 14.867], [5.455, 6.121, 15.821], [4.614, 3.916, 12.289], [3.635, 9.627, 15.59], [3.884, 7.696, 15.993], [10.213, 5.162, 16.158], [9.439, 9.165, 14.876], [1.43, 7.808, 19.881], [4.027, 5.861, 17.747], [0.918, 1.671, 14.566], [2.69, 0.722, 18.317], [0.332, 10.447, 16.058], [9.502, 6.663, 14.538]]}, "structure_after_r2SCAN": {"cell_angstrom": [10.5, 10.5, 29.0], "elements": "Si O Si O O Si Si O Si O O O O Si O Si O O O O Si O Si O O Si Si Si O O O O Si O O Si O O O Si O O O Si O Si O O O O O O O Si Si O O O O O O O Si Si Si O Si O O Si O O O Hf O O O Hf Hf O Hf O O O O O O O O O O Hf O O O Hf O O O Hf O O O O O Hf O O O Hf O Hf O Hf Hf O Hf O O O O O Hf Hf O Hf Hf O O O Hf O Hf Hf O O Hf O O O Hf O Hf Hf O O Y Mg Mg O Y O Mg O Y O O O O Mg Y O", "tags": "000011000110111111111010000111101010110101001101010011001110000000001100122111212212122122211111112122112221221221221211122211112212211221222111111111111111111111", "positions_angstrom": [[4.75, 7.036, 8.824], [2.42, 5.132, 6.078], [0.911, 1.338, 6.342], [9.968, 1.146, 5.574], [8.362, 0.655, 12.14], [7.177, 5.536, 9.459], [4.015, 5.354, 6.455], [6.361, 6.863, 9.034], [9.177, 10.267, 6.006], [10.088, 7.517, 9.813], [5.637, 0.738, 12.02], [8.077, 5.046, 8.176], [3.126, 1.729, 11.707], [4.244, 0.634, 11.199], [6.141, 4.583, 10.281], [9.81, 6.124, 10.621], [2.462, 4.181, 10.683], [10.171, 6.237, 12.15], [4.519, 0.817, 9.616], [1.928, 8.858, 9.773], [1.566, 4.803, 9.492], [4.184, 5.686, 8.064], [2.947, 8.344, 10.967], [8.884, 2.545, 8.288], [4.571, 6.675, 5.667], [6.017, 2.934, 6.43], [1.333, 4.062, 6.671], [7.053, 1.385, 11.539], [2.193, 7.618, 12.144], [10.007, 3.981, 14.019], [7.024, 7.671, 15.674], [9.097, 10.41, 7.646], [0.508, 2.871, 13.494], [2.568, 8.235, 5.686], [3.541, 9.747, 11.62], [8.727, 3.839, 7.315], [0.373, 10.159, 12.307], [7.054, 1.226, 9.913], [7.56, 3.459, 6.226], [8.618, 7.698, 15.349], [10.188, 4.301, 6.678], [7.069, 2.922, 12.016], [1.618, 2.688, 5.836], [0.97, 7.788, 9.039], [1.817, 6.371, 9.135], [9.927, 0.778, 11.654], [4.386, 8.223, 7.763], [0.013, 2.255, 12.062], [6.209, 0.022, 7.682], [9.873, 0.708, 10.047], [0.701, 8.116, 7.504], [10.209, 9.089, 5.486], [-0.001, 4.816, 9.922], [3.068, 3.372, 11.924], [6.171, 10.5, 6.052], [0.667, 1.459, 7.942], [8.224, 5.903, 10.623], [6.691, 5.302, 12.959], [4.143, 7.473, 10.262], [5.818, 1.536, 5.591], [7.659, 10.104, 5.476], [1.819, 3.884, 8.193], [4.148, 8.184, 6.14], [5.887, 1.155, 8.792], [1.2, 8.951, 6.2], [4.926, 4.071, 6.038], [9.696, 1.158, 8.532], [5.078, 9.391, 5.551], [2.091, 3.475, 13.251], [6.109, 4.258, 11.912], [1.77, 10.483, 6.212], [5.759, 2.565, 8.001], [1.133, 6.052, 17.698], [3.948, 2.362, 22.952], [-0.053, 9.366, 21.364], [6.368, 4.149, 19.635], [3.8, 4.134, 19.532], [4.869, 9.482, 19.234], [6.613, 7.612, 21.849], [8.886, 9.714, 17.532], [3.95, 5.861, 22.951], [2.804, 0.613, 23.374], [6.347, 9.472, 17.833], [5.246, 7.611, 23.321], [1.567, 3.931, 16.175], [-0.051, 5.864, 21.363], [5.198, 9.365, 21.365], [0.721, 1.46, 17.486], [-0.006, 4.112, 23.318], [7.723, 2.362, 21.56], [7.726, 5.862, 21.558], [2.372, 4.314, 18.013], [6.361, 7.577, 19.681], [9.04, 7.678, 19.326], [6.363, 5.954, 17.656], [5.035, 5.873, 19.265], [4.424, 4.073, 15.282], [1.113, 0.523, 19.757], [8.054, 4.112, 23.371], [-0.159, 6.102, 19.294], [5.195, 2.363, 21.365], [2.806, 7.613, 23.373], [9.185, 7.157, 16.8], [9.067, 0.557, 19.646], [-0.056, 2.361, 21.361], [9.199, 2.361, 22.948], [2.803, 4.113, 23.376], [1.611, 9.344, 14.69], [5.245, 4.111, 23.321], [9.202, 9.361, 22.952], [6.201, 2.24, 17.705], [9.198, 5.861, 22.948], [-0.003, 0.613, 23.32], [7.424, 3.967, 17.705], [1.362, 4.112, 21.848], [2.476, 9.363, 21.561], [3.082, 2.727, 15.466], [5.198, 5.862, 21.364], [3.856, 7.664, 19.252], [9.108, 4.896, 18.329], [0.953, 4.014, 19.525], [8.056, 0.614, 23.376], [3.95, 9.363, 22.95], [6.612, 0.612, 21.85], [8.741, 2.374, 17.918], [-0.201, 9.358, 19.199], [7.51, 7.789, 17.914], [6.333, 0.648, 19.777], [2.473, 2.363, 21.563], [2.476, 5.861, 21.561], [4.868, 2.399, 19.252], [5.246, 0.614, 23.323], [1.362, 0.612, 21.846], [2.622, 7.691, 17.643], [3.35, 2.477, 17.53], [7.724, 9.363, 21.567], [1.364, 7.612, 21.847], [3.852, 0.711, 19.538], [8.055, 7.61, 23.375], [-0.004, 7.614, 23.319], [6.612, 4.112, 21.847], [7.886, 4.443, 15.908], [7.599, 0.675, 18.242], [-0.147, 2.1, 19.157], [3.549, 9.608, 17.555], [1.028, 9.116, 17.567], [0.387, 8.095, 13.246], [2.042, 0.325, 13.405], [8.658, 5.231, 13.183], [3.48, 0.885, 14.759], [5.219, 6.039, 15.633], [4.552, 3.87, 12.227], [3.473, 9.547, 15.511], [3.658, 7.599, 15.872], [9.991, 5.049, 16.056], [9.266, 9.054, 14.751], [1.119, 7.696, 19.735], [3.734, 5.751, 17.609], [0.847, 1.631, 14.482], [2.407, 0.625, 18.212], [0.097, 10.377, 15.95], [9.339, 6.567, 14.434]]}, "run_times": ["melt and quench of 2 cells with the learned potential PET-MAD, 64 runs (162 atoms): 3,751 to 5,517 s each on 4 vCPUs (AMD EPYC).", "r²SCAN relaxation, 128 runs (162 atoms): 134 to 1,151 s each on 16 vCPUs (AMD EPYC, Intel Xeon).", "HSE06 single point, 4 runs (162 atoms): 426 to 586 s each on 16 vCPUs (AMD EPYC)."]}